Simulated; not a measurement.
{"formula": "Y4AsTe2S", "space_group": "P2/m", "property": "optical response and colour of a metal", "method": {"name": "r²SCAN+rVV10", "program": "dft", "known_error": "In our tests on 21 metals, its reflectance near 633 nm missed the measured one by 4 percentage points in the median, but by 19 to 28 in copper, TiN and AuAl₂, and in an earlier test by 38 in VN."}, "notes": ["The spectrum is that of independent particles, without local fields or spin–orbit coupling. The free electrons' damping isn't calculated, but taken as 0.1 eV. The transitions between bands are smeared by 0.1 eV, and their lifetimes, which would smooth peaks and dips, are left out.", "A reflectance is a flat surface's at normal incidence, and the colour is that of its mirror reflection in daylight. They and ε are means over polarisations. The film is free-standing and has that mean ε, and the sunlight is AM1.5G. The sphere is far smaller than the wavelength, and a value for a range is a mean over photon energy. The dip is the lowest clear local minimum from 390 to 750 nm, and its place is only rough.", "The lowest plasmon is taken as the first energy at which ε₁ rises through zero with an ε₂ under 2, or under 5 if that zero is sharp. The strongest peak of energy loss can lie far higher. Over 8 eV ε₁ often grazes zero, so the plasmon can be many eV wide, and another zero could have counted. Its energy hasn't been tested against measurement."], "structure": {"cell": {"a": 7.13, "b": 4.128, "c": 7.388, "beta": 108.88}, "sites": [["Y", "2m", 0.2676, 0, 0.7906], ["Y", "2n", 0.2419, 0.5, 0.2133], ["As", "1a", 0, 0, 0], ["Te", "1f", 0, 0.5, 0.5], ["Te", "1g", 0.5, 0, 0.5], ["S", "1e", 0.5, 0.5, 0]], "relaxed_in": "r²SCAN+rVV10", "starting_structure": "a calculated one from the Alexandria database"}, "values": {"unscreened_plasma_energy_of_free_electrons_eV": 3.38, "least_unscreened_plasma_energy_over_polarisations_eV": 2.4, "polarisation_of_plasmon_and_onset": "in the direction in which the crystal conducts best", "lowest_plasmon_eV": 16.56, "interband_onset_eV": null, "reflectance_percent": {"450 nm": 23, "550 nm": 27, "633 nm": 32, "650 nm": 35}, "permittivity_at_633_nm": {"ε1": 0.93, "ε2": 7.5}, "dip_in_reflectance": {"wavelength_nm": 410, "reflectance_percent": 23}, "interband_ε2": {"0.5 eV": 51, "0.75 eV": 21, "1 eV": 8.1, "1.25 eV": 4.7, "1.5 eV": 8.7, "2 eV": 7.1, "3 eV": 4.5, "5 eV": 8.9}, "colour_CIELAB": {"L*": 60, "a*": 3, "b*": 7, "C*": 8}, "sunlight_absorbed_by_an_opaque_piece_percent": 55, "daylight_through_a_10_nm_film_percent": 54, "width_of_hyperbolic_range_eV": 0.65, "absorption_of_a_small_sphere_in_water_um2_per_um3": {"400 to 700 nm": 20, "700 to 1350 nm": 13}, "mean_interband_ε2_from_800_to_2500_nm": 16}, "ground_state": {"method": "r²SCAN+rVV10", "program": "dft", "energy_above_hull_meV_per_atom": 29, "magnetic_order": "none"}, "notes_on_the_results": {"notes": ["The free electrons' plasma energy is 3.38 eV (3.9 along a, 3.7 along b and 2.4 perpendicular to the ab plane). The plasmon is given for light polarised in the direction in which the crystal conducts best. That polarisation's ε₁ first rises through zero at 1.94 eV, but with an ε₂ of 3.7 that is too damped to count as a plasmon. With such a loss a zero counts only if its width is under a fifth of its energy, and this one's width is 0.56 eV. The lowest zero that is sharp, or has little loss, is the plasmon at 16.56 eV.", "Up to 8 eV, the mean ε₂ of the transitions between bands has local peaks of 52 at 0.5 eV, 12 at 1.7 eV and 8.9 at 4.9 eV. For light polarised in the direction in which the crystal conducts best, the ε₂ of the transitions between bands is already over 1 at 0.3 eV, the lowest energy that is looked at, so no onset is given. A clear window, in which it stays under 1 just above the plasmon, is looked for only where the plasmon lies under 5 eV.", "At 633 nm, by axis, ε is 0.14 + 3.9i at 9° from a, 0.71 + 3.9i along b and 1.9 + 15i nearly perpendicular to the ab plane. Depending on the polarisation, the reflectance runs from 24 to 47%, a contrast of 23 points.", "Between 0.5 and 5 eV, a small sphere of it in water absorbs with its most prominent peak at 1.81 eV, where its cross-section for each volume is 26 μm² per μm³ and ε is −1.8 + 4.4i for the polarisation that absorbs most. By 5 eV that cross-section has risen further, to 39. The sphere's plasmon needs ε₁ near −3.5 and a small ε₂.", "From 0.81 eV to 1.46 eV the crystal is hyperbolic: ε₁ is negative for one polarisation and positive for another, and in both larger in size than ε₂. The loss matters least at 1.08 eV, where ε is −18 + 8.3i along b and 12 + 2.8i perpendicular to the ab plane. Its lower end is set by the positive ε₁, and just beyond it ε is 4.3 + 4.7i perpendicular to the ab plane. Its upper end is set by the negative ε₁, and just beyond it ε is −5.0 + 5.1i along a."]}, "run_times": {"this_property": ["r²SCAN+rVV10 single point with independent-particle optics (8 atoms, 300 k-points, 150-point k-mesh for the optics, 126 bands, k·p interpolation between the k-points): 35 s on 16 vCPUs (AMD EPYC)."]}}